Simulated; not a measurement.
{"formula": "Ba2MgB6O12", "space_group": "R-3", "property": "surface energy and band edges", "of": {"face": "(0 0 0 1)", "termination": "Ba, with B3O6 at 0.72 Å beneath it as cut"}, "method": {"name": "r²SCAN on a slab, with HSE06 for the band edges that are marked so", "program": "dft", "known_error": "In our tests on ten faces, ionisation energies were on average 0.4 eV off in HSE06 and 0.8 in r²SCAN, and up to 1.1 and 1.7 too low (MgO), and seven faces' affinities 0.3 and 0.4 eV off on average, and up to 0.9 and 1.2; the surface energy is untested."}, "notes": ["The band edges are the crystal's own, and leave out the face's states in the gap.", "The cut breaks 13.8 Ba–O (2.75 Å) bonds per nm², for the two new faces together.", "The slab is bare and stoichiometric. A learned potential (PET-OMat) chose its cut and starting positions, from which r²SCAN relaxed it, with its middle held. A reconstruction may have been missed.", "The remaining notes are on the crystal's structure and ground state.", "The gap in r²SCAN is typically 20 to 30% too narrow, by our tests."], "caution": "Some of these results are doubtful; see the notes after them.", "values": {"surface_energy_J_per_m2": 0.56, "ionisation_energy_eV": 5.55, "electron_affinity_eV": -0.55, "ionisation_energy_hse06_eV": 6.39, "electron_affinity_hse06_eV": -0.8, "filled_surface_states_above_valence_top_eV": 0.18, "tensile_surface_stress_averaged_over_directions_N_per_m": 0.3, "outer_atoms_move_out_from_slab_middle_A": {"Ba": -0.46}}, "structure": {"cell": {"a": 7.079, "c": 16.611}, "sites": [["Ba", "6c", 0, 0, 0.2114], ["Mg", "3a", 0, 0, 0], ["B", "18f", 0.0563, 0.2245, 0.5885], ["O", "18f", 0.005, 0.7674, 0.0794], ["O", "18f", 0.0534, 0.2153, 0.4113]], "relaxed_in": "r²SCAN", "starting_structure": "a measured one from the Crystallography Open Database", "slab": {"atoms": 63, "thickness_A": 16.6, "surface_cell": {"a": 7.08, "b": 7.08, "gamma": 120.0}}}, "ground_state": {"method": "r²SCAN", "program": "dft", "energy_above_hull_meV_per_atom": 0, "magnetic_order": "none"}, "notes_on_the_results": {"notes": ["The slab's lowest empty level lies 1.0 eV below the crystal's conduction band. It isn't counted as a state of the face, since it is bound by under 0.7 eV, if at all, and so probably spreads into the vacuum.", "The gap is wider than any in our tests, so the band edges may be off by more than in those."]}, "run_times": {"this_property": ["The learned potential PET-OMat, first guess at the structure, which DFT may not use (21 atoms): 10 s on 4 vCPUs (Intel Xeon).", "The learned potential PET-OMat, screening and relaxations of candidate slabs, 4 runs: from 83 s (at most 128 atoms, 1 face) to 14 min (at most 128 atoms, 13 faces) on 16 vCPUs, summing to 25 min.", "r²SCAN relaxation in a fixed cell, 6 runs (cell with vacuum): from 12 s (42 atoms, 9 k-points, 7 steps) to 70 s (126 atoms, 6 k-points, 6 steps) on 16 vCPUs (AMD EPYC), summing to 3.7 min.", "r²SCAN single point, 6 runs (cell with vacuum): from 12 s (63 atoms, 9 k-points) to 37 s (126 atoms, 6 k-points) on 16 vCPUs (AMD EPYC), summing to 1.9 min.", "r²SCAN single point, 6 runs: from 14 s (21 atoms, 45 k-points) to 29 s (42 atoms, 4 k-points, cell with vacuum) on 4 vCPUs (AMD EPYC), summing to 2.0 min.", "r²SCAN single point with band energies, 3 runs (cell with vacuum): from 22 s (63 atoms, 9 k-points, bands at 8 k-points) to 99 s (126 atoms, 6 k-points, bands at 17 k-points) on 16 vCPUs (AMD EPYC), summing to 2.5 min.", "r²SCAN single point with band energies (21 atoms, 3×3×3 k-mesh, bands at 1 k-point): 6 s on 4 vCPUs (AMD EPYC).", "HSE06 single point with band energies (21 atoms, 3×3×3 k-mesh, bands at 2 k-points): 19 s on 16 vCPUs (AMD EPYC).", "HSE06 single point, 3 runs (cell with vacuum): from 96 s (42 atoms, 4 k-points) to 25 min (84 atoms, 2 k-points) on 16 vCPUs (AMD EPYC), summing to 31 min.", "Together these used 17 vCPU-hours.", "These runs were for 3 cuts of its faces together."]}}